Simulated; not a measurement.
{"formula": "YbTcSi2O7", "space_group": "C2", "property": "orbital make-up of the electronic states", "method": {"name": "r²SCAN, with Löwdin's projections of the states", "program": "our DFT code", "known_error": "In our tests on 61 crystals, our DFT code and VASP agreed within 0.05 eV on a centre and 1 point on a share nine times in ten, but another choice of orbitals often changes a share by 10 to 60% of itself, and typically moves a centre by 0.1 eV, or by 0.3 for an early metal's d and 0.7 for a metal's p."}, "notes": ["Our DFT code projects the states on free atoms' orbitals, made orthogonal by Löwdin's method, and our own script averages over energy, so counts and shares are approximate.", "A shell's centre is the mean energy of the middle 80% of its filled states, over all its element's atoms, and its marks are the means around their 10% and 90% points. Its count includes its share of the bonds, so a formally empty shell has one too.", "What a shell has below the lowest energy that is counted, as in the 2s bands of N, O and F, is left out, so its count can be short.", "Energies are from the valence-band top, and states are counted down to −12 eV. A shell may have gaps between its marks, so its centre is a mean and needn't be a level. Weight in a distant band can pull a mark far out, and the centre too.", "The shares of the highest filled and the lowest empty state are means over any states that are degenerate with them. Those within 0.3 eV can differ, since a flatter band nearby can outweigh that state.", "The rest of the states lies in shells that aren't named, such as most elements' outer s, or in no orbital, as between the atoms. Most metals' empty p shells aren't projected on, so their neighbours' counts and shares take in part of that weight.", "The d shell of Yb is wide enough to take in part of the neighbours' states, so its weight in the filled states can be too high.", "These states are calculated without spin–orbit coupling, which would split Yb 4f.", "The remaining notes are on the crystal's structure and ground state.", "r²SCAN binds trivalent Yb too weakly, by about 0.6 eV for each Yb atom beyond its usual error, and divalent YbCl₂ by 0.4, in our tests against measurement. It also puts Yb's filled 4f levels too high, which narrows the gap of a compound of divalent Yb or closes it.", "Beside the open 4f shell of trivalent Ce, Eu or Yb, the gap in r²SCAN usually opens at the 4f levels, and was 4 to 8 times too narrow in our tests on five oxides.", "r²SCAN can choose the wrong magnetic order, or give one to a crystal that really has none."], "structure": {"cell": {"a": 6.719, "b": 8.471, "c": 4.653, "beta": 100.6}, "sites": [["Yb", "2a", 0, 0, 0], ["Tc", "2a", 0, 0.6196, 0], ["Si", "4c", 0.2149, 0.2888, 0.4165], ["O", "2b", 0, 0.2296, 0.5], ["O", "4c", 0.1252, 0.7979, 0.2768], ["O", "4c", 0.1993, 0.4525, 0.2356], ["O", "4c", 0.2325, 0.642, 0.785]], "relaxed_in": "r²SCAN", "starting_structure": "a calculated one from the Open Quantum Materials Database"}, "values": {"filled_shells": {"Yb 5d": {"electrons_per_atom": 0.9, "centre_eV": -6.1, "lower_mark_eV": -8.5, "upper_mark_eV": -3.8}, "Yb 4f": {"electrons_per_atom": 13.5, "centre_eV": -0.93, "lower_mark_eV": -1.6, "upper_mark_eV": -0.4}, "Tc 4d": {"electrons_per_atom": 5.0, "centre_eV": -3.89, "lower_mark_eV": -8.2, "upper_mark_eV": -0.8}, "Si 3p": {"electrons_per_atom": 0.9, "centre_eV": -7.43, "lower_mark_eV": -9.3, "upper_mark_eV": -4.9}, "O 2p": {"electrons_per_atom": 5.1, "centre_eV": -5.81, "lower_mark_eV": -8.7, "upper_mark_eV": -3.8}}, "shares_within_0.3_eV_of_the_valence_band_top_percent": {"Yb 4f": 50, "Tc 4d": 42, "O 2p": 6, "Yb 5d": 1, "the rest": 1}, "shares_within_0.3_eV_of_the_conduction_band_bottom_percent": {"Yb 4f": 50, "Tc 4d": 39, "O 2p": 8, "Yb 5d": 1, "the rest": 1}, "shares_of_the_highest_filled_state_percent": {"Yb 4f": 54, "Tc 4d": 38, "O 2p": 7, "Si 3p": 1, "the rest": 1}, "shares_of_the_lowest_empty_state_percent": {"Yb 4f": 63, "Tc 4d": 29, "O 2p": 5, "Yb 5d": 1, "the rest": 1}}, "ground_state": {"method": "r²SCAN", "program": "our DFT code", "energy_above_hull_meV_per_atom": 72, "magnetic_order": "antiferromagnetic"}, "run_times": {"this_property": ["Our DFT code, r²SCAN single point with density of states (22 atoms, 5×5×5 k-mesh, 810-point k-mesh for the density of states, spin-polarised): 4.4 min on 16 vCPUs (Intel Xeon)."]}}